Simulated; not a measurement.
{"material": "amorphous SiO₂/largely crystalline HfO₂ with an oxide layer of 75% Zr and 25% Nb", "family": "dipole layers between amorphous silica and largely crystalline hafnia", "design": {"dopant": "Nb", "codopant": "Zr", "share": 75}, "added_cations_1e14_per_cm2": {"Nb": 1.81, "Zr": 5.44}, "method": "Learned potentials made this structure. NEP89 quenched the two films, and PET-MAD relaxed them, and then, with every mass set to 25 u, melted the middle of the stack at 5000 K, held it at 3200 K for 4.5 ps, cooled it to 1400 K in 9 ps and then to 100 K, and relaxed it. r²SCAN at 500 eV (PAW, Γ point, dipole correction) then relaxed it for up to 12 steps, towards 0.12 eV/Å. Atoms tagged 0 stayed where the potentials put them, and those tagged 2 moved as one body. The undoped stacks' and crystalline oxides' values were calculated beforehand in the DFT code, with the same PAW files. A threshold shift is the vacuum step of a blank, which is the same stack with a layer of HfO₂, less this stack's.", "check_against_measurements": "This method missed its check: for six elements, differences between mean shifts were 0.32 V off, where 0.25 was allowed and predicting no change gives 0.44. That supports a large change's direction, and not its size. The other quantities are unchecked. No measured shift was compared for Nb. No measured shift was compared for Zr.", "limits": "There is no silicon channel, gate metal or fixed charge, and the layer was put at the interface by hand. The potentials have no explicit long-range electrostatics. PET-MAD's energies favour large dipoles more than r²SCAN's do, so it probably exaggerates differences between layers. The slab's free faces can set its gap. The melt's height is fixed by an assumed volume for each oxide, which the added thickness mostly repeats.", "note": "This is one small glass. Its step scatters from glass to glass by 0.6 to 1.2 V, depending on the layer, so only the mean of many is a prediction. A state's shares are as the DFT code divides it among the atoms, and another division would give other shares.", "zero_of_the_shifts": "The blank only adds HfO₂ to HfO₂, which should shift nothing, yet its vacuum step lies 0.26 ± 0.05 V from that of the stack with no layer, for an unknown cause. So the zero of these shifts is unsure by about that much, and those from the blank were mostly more negative than the measured ones. This layer's mean shift is negative from the blank and positive from the stack with no layer, so the calculation doesn't show which way it moves a threshold.", "threshold_shift_of_all_cells_V": {"mean": -0.087, "standard_error": 0.065, "cells": 128, "mean_from_the_stack_with_no_layer": 0.178}, "r2SCAN": {"vacuum_step_hafnia_less_silica_eV": -1.542, "slab_gap_eV": 3.928, "highest_filled_state_shares": {"Si": 0.0, "O": 0.95, "Hf": 0.04, "Zr": 0.01, "Nb": 0.0}, "lowest_empty_state_shares": {"Si": 0.0, "O": 0.29, "Hf": 0.05, "Zr": 0.08, "Nb": 0.58}, "threshold_shift_V": 0.137, "largest_force_left_eV_per_angstrom": 0.108, "dopants": {"Nb": {"effective_coordination_number": 4.0, "oxygen_bond_angstrom": 1.884, "share_of_its_oxygens_on_Si": 0.2, "share_of_its_oxygens_on_Hf": 0.5}, "Zr": {"effective_coordination_number": 4.9, "oxygen_bond_angstrom": 2.064, "share_of_its_oxygens_on_Si": 0.32, "share_of_its_oxygens_on_Hf": 0.52}}, "Si_O_Si_bridges": 44, "oxygens_on_one_Si": 8, "O_O_bonds": 0}, "structure_from_the_learned_potentials": {"cell_angstrom": [10.5, 10.5, 29.0], "elements": "Si O Si O O Si Si O Si O O O O Si O Si O O O O Si O Si O O Si Si Si O O O O Si O O Si O O O Si O O O Si O Si O O O O O O O Si Si O O O O O O O Si Si Si O Si O O Si O O O Hf O O O Hf Hf O Hf O O O O O O O O O O Hf O O O Hf O O O Hf O O O O O Hf O O O Hf O Hf O Hf Hf O Hf O O O O O Hf Hf O Hf Hf O O O Hf O Hf Hf O O Hf O O O Hf O Hf Hf O O O O O Zr Nb Zr O O Nb O O Zr O O O O Zr Zr O O O O Zr", "tags": "0000110001101111111110100001111010101101010011010100110011100000000011001221112122121221222111111121221122212212212212111222111122122112212221111111111111111111111111111", "positions_angstrom": [[4.75, 7.036, 8.47], [2.42, 5.132, 5.724], [0.911, 1.338, 5.989], [9.968, 1.146, 5.22], [8.277, 0.98, 11.86], [7.215, 5.575, 9.109], [4.015, 5.354, 6.102], [6.361, 6.863, 8.68], [9.177, 10.267, 5.653], [10.091, 7.449, 9.444], [5.606, 1.01, 11.712], [8.077, 5.046, 7.823], [1.342, 2.207, 14.556], [4.226, 0.77, 10.862], [6.098, 4.695, 9.9], [0.03, 9.547, 13.467], [2.703, 4.381, 10.202], [1.441, 6.668, 14.829], [4.543, 0.804, 9.264], [1.87, 8.794, 9.589], [1.644, 4.852, 9.106], [4.184, 5.686, 7.711], [3.05, 8.402, 10.668], [8.884, 2.545, 7.935], [4.571, 6.675, 5.314], [6.017, 2.934, 6.077], [1.333, 4.062, 6.318], [6.982, 1.709, 11.198], [2.632, 7.621, 12.02], [8.276, 5.876, 10.292], [3.645, 9.819, 11.215], [9.097, 10.41, 7.293], [0.806, 2.997, 13.238], [2.568, 8.235, 5.333], [3.19, 1.959, 11.22], [8.727, 3.839, 6.962], [10.467, 9.993, 11.905], [7.026, 1.394, 9.592], [7.56, 3.459, 5.872], [9.859, 6.084, 10.307], [10.188, 4.301, 6.324], [7.05, 3.247, 11.704], [1.618, 2.688, 5.483], [0.97, 7.788, 8.686], [1.838, 6.401, 8.686], [9.841, 0.875, 11.366], [4.386, 8.223, 7.41], [9.734, 0.204, 14.328], [6.209, 0.022, 7.329], [9.858, 0.862, 9.755], [0.701, 8.116, 7.151], [10.209, 9.089, 5.132], [0.169, 2.095, 12.05], [3.152, 3.562, 11.506], [6.171, 10.5, 5.699], [0.667, 1.459, 7.589], [0.104, 4.793, 9.637], [4.576, 4.107, 11.975], [4.154, 7.484, 9.899], [5.818, 1.536, 5.237], [7.659, 10.104, 5.123], [1.819, 3.884, 7.839], [4.148, 8.184, 5.787], [5.887, 1.155, 8.438], [1.2, 8.951, 5.847], [4.926, 4.071, 5.684], [9.696, 1.158, 8.179], [5.078, 9.391, 5.197], [6.537, 6.085, 18.196], [6.067, 4.565, 11.542], [1.77, 10.483, 5.859], [5.759, 2.565, 7.648], [6.863, 7.692, 15.948], [4.243, 2.448, 23.453], [0.242, 9.452, 21.865], [6.667, 4.221, 20.215], [4.132, 0.793, 19.918], [5.27, 9.378, 19.683], [6.909, 7.698, 22.35], [6.581, 9.266, 18.012], [4.245, 5.947, 23.452], [3.1, 0.699, 23.875], [5.695, 10.447, 15.399], [5.542, 7.696, 23.822], [3.973, 2.257, 17.712], [0.245, 5.95, 21.864], [5.493, 9.451, 21.866], [7.038, 2.388, 18.378], [0.29, 4.198, 23.819], [8.019, 2.448, 22.061], [8.021, 5.948, 22.059], [2.636, 4.123, 18.354], [6.621, 7.764, 20.287], [8.333, 0.331, 16.405], [7.298, 9.124, 13.484], [5.362, 6.17, 19.804], [9.493, 3.884, 19.424], [8.932, 9.076, 18.827], [8.349, 4.198, 23.872], [0.178, 5.81, 19.764], [5.49, 2.449, 21.866], [3.101, 7.699, 23.874], [1.462, 4.247, 20.211], [9.272, 0.737, 20.232], [0.24, 2.447, 21.862], [9.494, 2.447, 23.449], [3.098, 4.199, 23.877], [1.499, 5.918, 18.149], [5.54, 4.197, 23.822], [9.497, 9.447, 23.453], [6.618, 0.584, 20.113], [9.494, 5.947, 23.45], [0.293, 0.699, 23.822], [7.757, 4.402, 18.51], [1.658, 4.198, 22.349], [2.771, 9.449, 22.062], [2.711, 0.579, 18.409], [5.493, 5.948, 21.865], [10.055, 1.035, 18.052], [7.566, 2.349, 14.335], [4.182, 9.795, 17.913], [8.351, 0.7, 23.877], [4.245, 9.448, 23.451], [6.908, 0.698, 22.351], [4.14, 7.654, 19.55], [8.033, 0.466, 18.516], [5.14, 8.876, 16.334], [4.294, 4.306, 19.422], [2.768, 2.449, 22.064], [2.772, 5.947, 22.062], [5.387, 2.374, 19.617], [5.541, 0.7, 23.824], [1.657, 0.698, 22.347], [0.114, 9.545, 19.767], [4.867, 7.834, 14.285], [8.02, 9.449, 22.068], [1.66, 7.698, 22.348], [1.464, 0.6, 20.175], [8.351, 7.696, 23.876], [0.292, 7.7, 23.82], [6.907, 4.198, 22.348], [9.76, 2.959, 16.081], [7.463, 0.295, 14.597], [0.07, 2.249, 19.76], [1.571, 2.472, 18.401], [3.135, 8.203, 16.111], [8.984, 6.172, 18.756], [1.391, 9.319, 18.152], [9.778, 8.145, 13.671], [6.798, 7.298, 13.886], [3.092, 2.432, 15.771], [10.266, 6.242, 13.726], [4.335, 2.379, 14.598], [8.38, 5.751, 14.368], [8.467, 3.799, 15.009], [7.559, 4.358, 16.49], [10.173, 4.06, 13.748], [8.068, 7.647, 17.647], [10.416, 6.199, 11.797], [9.909, 7.668, 16.669], [1.552, 9.456, 14.018], [6.425, 5.861, 12.435], [2.831, 7.909, 14.005], [10.485, 1.118, 16.06], [2.049, 3.849, 12.662], [0.837, 7.671, 20.21], [2.05, 0.798, 16.429], [2.762, 4.197, 16.334], [1.361, 7.61, 16.968]]}, "structure_after_r2SCAN": {"cell_angstrom": [10.5, 10.5, 29.0], "elements": "Si O Si O O Si Si O Si O O O O Si O Si O O O O Si O Si O O Si Si Si O O O O Si O O Si O O O Si O O O Si O Si O O O O O O O Si Si O O O O O O O Si Si Si O Si O O Si O O O Hf O O O Hf Hf O Hf O O O O O O O O O O Hf O O O Hf O O O Hf O O O O O Hf O O O Hf O Hf O Hf Hf O Hf O O O O O Hf Hf O Hf Hf O O O Hf O Hf Hf O O Hf O O O Hf O Hf Hf O O O O O Zr Nb Zr O O Nb O O Zr O O O O Zr Zr O O O O Zr", "tags": "0000110001101111111110100001111010101101010011010100110011100000000011001221112122121221222111111121221122212212212212111222111122122112212221111111111111111111111111111", "positions_angstrom": [[4.75, 7.036, 8.47], [2.42, 5.132, 5.724], [0.911, 1.338, 5.989], [9.968, 1.146, 5.22], [8.19, 0.888, 11.818], [7.181, 5.545, 9.089], [4.015, 5.354, 6.102], [6.361, 6.863, 8.68], [9.177, 10.267, 5.653], [10.106, 7.44, 9.484], [5.53, 0.974, 11.689], [8.077, 5.046, 7.823], [1.097, 1.743, 14.525], [4.177, 0.683, 10.82], [6.053, 4.596, 9.787], [-0.544, 9.019, 13.364], [2.496, 4.299, 10.288], [1.094, 6.091, 14.687], [4.539, 0.751, 9.237], [1.886, 8.809, 9.543], [1.568, 4.831, 9.106], [4.184, 5.686, 7.711], [3.025, 8.348, 10.638], [8.884, 2.545, 7.935], [4.571, 6.675, 5.314], [6.017, 2.934, 6.077], [1.333, 4.062, 6.318], [6.92, 1.648, 11.194], [2.511, 7.5, 11.904], [8.217, 5.869, 10.286], [3.646, 9.726, 11.217], [9.097, 10.41, 7.293], [0.67, 2.627, 13.23], [2.568, 8.235, 5.333], [3.063, 1.808, 11.125], [8.727, 3.839, 6.962], [10.058, 9.578, 11.832], [7.008, 1.387, 9.588], [7.56, 3.459, 5.872], [9.806, 6.052, 10.283], [10.188, 4.301, 6.324], [6.973, 3.198, 11.683], [1.618, 2.688, 5.483], [0.97, 7.788, 8.686], [1.822, 6.384, 8.723], [9.709, 0.58, 11.324], [4.386, 8.223, 7.41], [9.279, -0.277, 14.25], [6.209, 0.022, 7.329], [9.818, 0.72, 9.723], [0.701, 8.116, 7.151], [10.209, 9.089, 5.132], [0.18, 1.67, 12.025], [2.99, 3.378, 11.502], [6.171, 10.5, 5.699], [0.667, 1.459, 7.589], [-0.001, 4.784, 9.53], [4.453, 3.916, 11.878], [4.15, 7.441, 9.898], [5.818, 1.536, 5.237], [7.659, 10.104, 5.123], [1.819, 3.884, 7.839], [4.148, 8.184, 5.787], [5.887, 1.155, 8.438], [1.2, 8.951, 5.847], [4.926, 4.071, 5.684], [9.696, 1.158, 8.179], [5.078, 9.391, 5.197], [6.092, 5.364, 18.055], [5.917, 4.429, 11.41], [1.77, 10.483, 5.859], [5.759, 2.565, 7.648], [6.536, 7.141, 15.782], [3.755, 1.687, 23.322], [-0.245, 8.691, 21.734], [6.215, 3.487, 20.084], [3.67, 0.038, 19.827], [4.827, 8.625, 19.565], [6.421, 6.937, 22.219], [6.159, 8.525, 17.909], [3.758, 5.186, 23.321], [2.612, -0.062, 23.744], [5.192, 9.937, 15.447], [5.054, 6.936, 23.692], [3.622, 1.507, 17.663], [-0.243, 5.189, 21.733], [5.006, 8.69, 21.735], [6.587, 1.679, 18.234], [-0.198, 3.437, 23.688], [7.531, 1.687, 21.93], [7.534, 5.188, 21.928], [2.194, 3.432, 18.26], [6.174, 7.012, 20.162], [7.86, -0.251, 16.313], [6.777, 8.955, 13.34], [4.921, 5.422, 19.669], [9.053, 3.149, 19.278], [8.554, 8.363, 18.586], [7.862, 3.438, 23.741], [-0.272, 5.073, 19.628], [5.003, 1.689, 21.735], [2.614, 6.938, 23.743], [0.988, 3.492, 20.084], [8.847, -0.018, 20.071], [-0.248, 1.686, 21.731], [9.007, 1.686, 23.318], [2.611, 3.438, 23.746], [1.05, 5.196, 18.015], [5.053, 3.436, 23.691], [9.01, 8.687, 23.322], [6.166, -0.151, 19.97], [9.006, 5.186, 23.319], [-0.195, -0.061, 23.691], [7.323, 3.672, 18.39], [1.17, 3.438, 22.218], [2.284, 8.688, 21.931], [2.283, -0.165, 18.282], [5.006, 5.187, 21.734], [9.604, 0.416, 17.893], [7.101, 1.946, 14.206], [3.743, 9.05, 17.824], [7.864, -0.06, 23.746], [3.757, 8.688, 23.32], [6.42, -0.062, 22.22], [3.694, 6.9, 19.415], [7.598, -0.245, 18.376], [4.752, 8.249, 16.216], [3.831, 3.584, 19.336], [2.281, 1.688, 21.933], [2.284, 5.187, 21.932], [4.926, 1.62, 19.471], [5.054, -0.061, 23.693], [1.17, -0.063, 22.216], [-0.326, 8.795, 19.632], [4.544, 7.393, 14.178], [7.532, 8.688, 21.938], [1.172, 6.938, 22.217], [1.009, -0.145, 20.028], [7.863, 6.935, 23.745], [-0.196, 6.939, 23.69], [6.419, 3.438, 22.217], [9.405, 2.373, 15.876], [6.907, -0.054, 14.598], [-0.355, 1.523, 19.608], [1.165, 1.756, 18.24], [2.741, 7.575, 15.979], [8.542, 5.452, 18.652], [0.935, 8.6, 17.991], [9.05, 7.662, 13.532], [6.568, 7.052, 13.719], [2.825, 1.766, 15.712], [9.879, 5.8, 13.662], [4.035, 1.766, 14.501], [7.997, 5.203, 14.186], [8.13, 3.32, 14.845], [7.283, 3.826, 16.369], [9.939, 3.637, 13.647], [7.644, 6.906, 17.504], [10.358, 6.011, 11.793], [9.509, 6.845, 16.46], [0.943, 8.752, 13.967], [6.197, 5.786, 12.211], [2.479, 7.412, 13.9], [10.14, 0.56, 15.935], [1.924, 3.532, 12.724], [0.398, 6.925, 20.08], [1.697, 0.126, 16.284], [2.52, 3.538, 16.282], [0.955, 6.894, 16.809]]}, "run_times": ["melt and quench of 2 cells with the learned potential PET-MAD, 64 runs (169 atoms): 2,537 to 5,374 s each on 4 vCPUs (AMD EPYC, Intel Xeon).", "r²SCAN relaxation, 128 runs (169 atoms): 93 to 1,081 s each on 16 vCPUs (AMD EPYC, Intel Xeon).", "HSE06 single point, 4 runs (169 atoms): 486 to 819 s each on 16 vCPUs (AMD EPYC, Intel Xeon)."]}